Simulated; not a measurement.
{"formula": "V4W2Al3", "space_group": "P-1", "property": "optical response and colour of a metal", "method": {"name": "r²SCAN", "program": "dft", "known_error": "In our tests on 21 metals, its reflectance near 633 nm missed the measured one by 4 percentage points in the median, but by 19 to 28 in copper, TiN and AuAl₂, and in an earlier test by 38 in VN."}, "notes": ["The spectrum is that of independent particles, without local fields or spin–orbit coupling. The free electrons' damping isn't calculated, but taken as 0.1 eV. The transitions between bands are smeared by 0.1 eV, and their lifetimes, which would smooth peaks and dips, are left out.", "A reflectance is a flat surface's at normal incidence, and the colour is that of its mirror reflection in daylight. They and ε are means over polarisations. The film is free-standing and has that mean ε, and the sunlight is AM1.5G. The sphere is far smaller than the wavelength, and a value for a range is a mean over photon energy.", "The lowest plasmon is taken as the first energy at which ε₁ rises through zero with an ε₂ under 2, or under 5 if that zero is sharp. The strongest peak of energy loss can lie far higher. Over 8 eV ε₁ often grazes zero, so the plasmon can be many eV wide, and another zero could have counted. Its energy hasn't been tested against measurement."], "structure": {"cell": {"a": 2.642, "b": 6.754, "c": 7.459, "alpha": 100.59, "beta": 91.08, "gamma": 95.53}, "sites": [["V", "2i", 0.3873, 0.9953, 0.667], ["V", "2i", 0.4618, 0.3386, 0.2228], ["W", "2i", 0.2422, 0.6683, 0.1123], ["Al", "1a", 0, 0, 0], ["Al", "2i", 0.0819, 0.3159, 0.5509]], "relaxed_in": "r²SCAN", "starting_structure": "a calculated one from the Alexandria database"}, "values": {"unscreened_plasma_energy_of_free_electrons_eV": 3.09, "least_unscreened_plasma_energy_over_polarisations_eV": 2.72, "polarisation_of_plasmon_and_onset": "in the direction in which the crystal conducts best", "lowest_plasmon_eV": 20.07, "interband_onset_eV": null, "reflectance_percent": {"450 nm": 53, "550 nm": 54, "633 nm": 55, "650 nm": 55}, "permittivity_at_633_nm": {"ε1": 3.8, "ε2": 25}, "interband_ε2": {"0.5 eV": 82, "0.75 eV": 56, "1 eV": 40, "1.25 eV": 31, "1.5 eV": 28, "2 eV": 24, "3 eV": 20, "5 eV": 11}, "colour_CIELAB": {"L*": 78, "a*": 0, "b*": 0, "C*": 1}, "sunlight_absorbed_by_an_opaque_piece_percent": 42, "daylight_through_a_10_nm_film_percent": 19, "width_of_hyperbolic_range_eV": 0.0, "absorption_of_a_small_sphere_in_water_um2_per_um3": {"400 to 700 nm": 11, "700 to 1350 nm": 4.5}, "mean_interband_ε2_from_800_to_2500_nm": 44}, "ground_state": {"method": "r²SCAN", "program": "dft", "energy_above_hull_meV_per_atom": 104, "magnetic_order": "none"}, "notes_on_the_results": {"notes": ["The free electrons' plasma energy is 3.09 eV (3.4 at 13° from c, 3.1 at 29° from a and 2.7 at 39° from b). The plasmon is given for light polarised in the direction in which the crystal conducts best. That polarisation's ε₁ first rises through zero at 1.49 eV, but with an ε₂ of 29 that is too damped to count as a plasmon. The lowest zero that is sharp, or has little loss, is the plasmon at 20.07 eV.", "For light polarised in the direction in which the crystal conducts best, the ε₂ of the transitions between bands is already over 1 at 0.3 eV, the lowest energy that is looked at, so no onset is given. A clear window, in which it stays under 1 just above the plasmon, is looked for only where the plasmon lies under 5 eV.", "The absorption of a small sphere of it in water has no strong, clear peak between 0.5 and 5 eV, but rises to 48 μm² per μm³ by 5 eV. The sphere's plasmon needs ε₁ near −3.5 and a small ε₂.", "From 0.53 eV to 1.69 eV, ε₁ is negative for one polarisation and positive for another, and that is the widest of several such stretches. But to count as hyperbolic it has to be larger in size than ε₂ in both, and no such range is 0.05 eV wide. Within that stretch it comes nearest at 1.12 eV, where ε is −6.4 + 35i at 17° from b and 6.1 + 35i nearly perpendicular to the bc plane."]}, "run_times": {"this_property": ["r²SCAN single point with independent-particle optics (9 atoms, 480 k-points, 240-point k-mesh for the optics, 117 bands, k·p interpolation between the k-points): 45 s on 16 vCPUs (AMD EPYC)."]}}